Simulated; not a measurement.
{"formula": "Li4Fe3TeO12", "space_group": "P2", "property": "magnetic ordering temperature, exchange couplings and magnons", "method": {"name": "r²SCAN linear response, with a classical Monte Carlo", "program": "The DFT code and UppASD 6.0.2"}, "notes": ["These values belong to the calculated collinear order, which may well not be the real one, and another order would have others.", "The spins are turned slightly, with all the electrons free to relax, and the energy is mapped on E = −Σ J e·e over pairs of unit vectors, so a positive J favours parallel spins.", "The response leaves out the U with which the crystal was relaxed.", "The model leaves out anisotropy, which can hold a collinear order against a small gain.", "The Curie–Weiss temperature is much rougher than an ordering temperature, and can have the wrong sign where couplings compete.", "A coupling's neighbours are the number of such pairs that an atom of its first site has, on average.", "An element's sites are numbered as they come in the structure.", "The values leave out spin–orbit coupling.", "The remaining notes are on the crystal's structure and ground state.", "In our tests on oxides, the gap in r²SCAN with a U missed measured ones by 0.5 eV on average, and was about as often too wide as too narrow.", "r²SCAN+U can choose the wrong magnetic order, or give one to a crystal that really has none."], "caution": "Some of these results are doubtful; see the notes after them.", "structure": {"cell": {"a": 4.814, "b": 8.173, "c": 4.894, "beta": 92.53}, "sites": [["Li", "1a", 0, 0, 0], ["Li", "1b", 0, 0.4132, 0.5], ["Li", "1c", 0.5, 0.8712, 0], ["Li", "1d", 0.5, 0.5217, 0.5], ["Fe", "1a", 0, 0.6089, 0], ["Fe", "1b", 0, 0.7912, 0.5], ["Fe", "1c", 0.5, 0.3126, 0], ["Te", "1d", 0.5, 0.1064, 0.5], ["O", "2e", 0.1915, 0.7826, 0.1899], ["O", "2e", 0.1999, 0.6298, 0.6867], ["O", "2e", 0.243, 0.4668, 0.1533], ["O", "2e", 0.2545, 0.9504, 0.6601], ["O", "2e", 0.2861, 0.1264, 0.1731], ["O", "2e", 0.3003, 0.2893, 0.6746]], "relaxed_in": "r²SCAN+U (U = 2.5 eV on Fe)", "starting_structure": "a calculated one from the Alexandria database"}, "values": {"neel_temperature_K": 43, "mean_field_temperature_K": 269, "curie_weiss_temperature_K": -286, "model_keeps_the_order": false, "magnon_bandwidth_meV": null, "mean_spins_with_what_they_induce_μB": {"Fe1": 2.81, "Fe2": 3.03, "Fe3": 3.75}, "chief_couplings": [{"pair": "Fe1–Fe2", "distance_Å": 2.86, "neighbours": 2, "spins": "opposed", "J_meV": -12.3}, {"pair": "Fe1–Fe3", "distance_Å": 3.41, "neighbours": 2, "spins": "opposed", "J_meV": -32.3}, {"pair": "Fe2–Fe2", "distance_Å": 4.81, "neighbours": 2, "spins": "parallel", "J_meV": -2.0}, {"pair": "Fe1–Fe1", "distance_Å": 4.89, "neighbours": 2, "spins": "parallel", "J_meV": -3.3}, {"pair": "Fe3–Fe3", "distance_Å": 4.89, "neighbours": 2, "spins": "parallel", "J_meV": -3.2}, {"pair": "Fe2–Fe3", "distance_Å": 5.25, "neighbours": 2, "spins": "parallel", "J_meV": -3.9}, {"pair": "Fe2–Fe3", "distance_Å": 5.52, "neighbours": 2, "spins": "opposed", "J_meV": -1.0}]}, "ground_state": {"method": "r²SCAN+U", "program": "dft", "energy_above_hull_meV_per_atom": 132, "magnetic_order": "antiferromagnetic", "kind_of_order_is_decided_in_this_method": false}, "notes_on_the_results": {"notes": ["In this calculation it is an insulator. The moment on O1 (0.18 μB) counts as induced, and not as a spin. Induced moments are by Hirshfeld's partitioning.", "All of one atom's couplings add up to: Fe1 +84.0, Fe2 +16.2, Fe3 +55.8 meV. In such a sum each counts as positive where it favours this order. The model fades them out between 7 and 14 Å, and each sum is of the faded ones, though the chief couplings are given whole. In the model, parallel spins lie 64 meV per spin above this order, with the structure held.", "Cooled in UppASD, the model ends in a spiral or canted state, 0.23 meV per spin below this order. That gain is 0.9% of the cooled state's energy. In that state the Fe1–Fe2 pairs at 2.86 Å that are opposed in this order have a mean cosine of −0.81, and the Fe1–Fe1 pairs at 4.89 Å that are parallel in this order have a mean cosine of +0.31.", "In a classical Monte Carlo (UppASD) the cooled state orders at 43 K, against 269 K in mean field. That state isn't the collinear order that was calculated, but is nearly level with it and has no net moment either, so its temperatures are taken for the crystal's.", "The response is on a k-mesh of 96 points, with a smearing of 0.05 eV.", "With the same couplings, quantum spins that all had one S would have mean-field and Curie–Weiss temperatures (S + 1)/S times as large as these classical ones. But the model's moments differ in size, and if the real spins do too, no such factor holds.", "For Cr, Mn, Fe and Ni, r²SCAN's couplings are usually too strong (judging by Alaei et al., arXiv:2504.15764). Classical spins order too low, which partly hides that in the temperature.", "The remaining notes are on the crystal's structure and ground state.", "The magnetic order is undecided, since the lowest states are too close to rank with confidence.", "The gap depends on the order: in r²SCAN+U and on the same k-points, another state, with a net moment of 4.0 μB per formula unit, has a gap that is 0.12 eV narrower."]}, "run_times": {"this_property": ["r²SCAN single point (40 atoms, 42 k-points, spin-polarised, light settings): 61 s on 16 vCPUs (Intel Xeon).", "r²SCAN single point with exchange couplings (40 atoms, 96 k-points, spin-polarised): 7.2 min on 16 vCPUs (Intel Xeon).", "UppASD, classical Heisenberg Monte Carlo temperature scan with the model's ground state (6 spins and 548 couplings per cell, supercells of some thousands of spins): 5.5 min on 2 vCPUs (AMD EPYC).", "Together these used 2.4 vCPU-hours."]}}